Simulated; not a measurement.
{"formula": "HfFeRuAl", "space_group": "F-43m", "property": "magnetic ground state among collinear orders", "method": {"name": "r²SCAN", "program": "dft", "known_error": "On metals of V to Ni other than oxides and halides in our tests, it told rightly whether a magnet has a net moment or is an antiferromagnet in 82 of 96, made strong magnets' net moments 14% too large on average, and gave moments to 13 of 22 that have no magnetic order. Its competing phases and elements may have used any of our builds. Put on one zero, their energies agreed within 0.13 meV per atom in nine of ten, but about one magnetic run in fifty ended in another state."}, "notes": ["The moments are spins alone, and a site's is that within a sphere whose radius is about 0.4 of its atom's shortest bond.", "The values with spin–orbit coupling rest on a further run, with no atom moved and the spins started along c. All the others leave it out.", "r²SCAN puts the magnetic metals Cr, Fe and Co too low in energy beside many of their compounds, so one that has been made can seem unstable, most of all where that element is among its competing phases.", "Plain r²SCAN's moments in the antiferromagnetic metals that we tested were about right where the measured ones are large, but 1 to 2 μB too high where those are about 2 μB or less. Plain r²SCAN also gives moments, small or large, to many metals that have no magnetic order."], "caution": "Some of these results are doubtful; see the notes after them.", "values": {"magnetic_order": "antiferromagnetic", "kind_of_order_is_decided_in_this_method": true, "net_moment_μB_per_formula_unit": 0.0, "site_moments_μB": {"Fe": [1.83, -1.83]}, "with_spin_orbit": {"sizes_of_spin_moments_μB": {"Fe": 1.84}}, "without_it_on_the_same_k_points": {"sizes_of_spin_moments_μB": {"Fe": 1.84}}, "list_of_orders": [{"order": "the ground state's order (spins opposed in 2/3 of the Fe–Fe pairs at 4.34 Å and 1/3 at 6.14 Å)", "energy_meV_per_magnetic_atom": -68}, {"order": "spins opposed in half of the Fe–Fe pairs at 4.34 Å and all at 6.14 Å", "energy_meV_per_magnetic_atom": -43}, {"order": "parallel spins (1.2 μB on Fe)", "energy_meV_per_magnetic_atom": 0}, {"order": "spins opposed in 2/3 of the Fe–Fe pairs at 4.34 Å and none at 6.14 Å", "energy_meV_per_magnetic_atom": 4.3}]}, "structure": {"cell": {"a": 6.178}, "sites": [["Hf", "4a", 0, 0, 0], ["Fe", "4c", 0.25, 0.25, 0.25], ["Ru", "4d", 0.75, 0.75, 0.75], ["Al", "4b", 0.5, 0.5, 0.5]], "relaxed_in": "r²SCAN", "starting_structure": "a calculated one from the Open Quantum Materials Database"}, "ground_state": {"method": "r²SCAN", "program": "dft", "energy_above_hull_meV_per_atom": 116}, "notes_on_the_results": {"notes": ["By their coarse meshes of k-points, the list's energies can be several meV off.", "Spins are opposed in 2/3 of the Fe–Fe pairs at 4.37 Å and in 1/3 at 6.18 Å.", "This is the lowest state found from eight collinear starts. The list's distances and energies, per Fe, are from rougher runs with fewer k-points, on the structure relaxed from parallel spins. With the two compared states relaxed and with the full k-points, this state lies 4.8 meV per Fe below the state whose large Fe spins are parallel. The list leaves out the state without moments, which lies at +90.", "By our own fit to the orders' energies, the couplings compete. So a non-collinear order, which this search leaves out, is likely to be lower.", "In its magnetic order, a distortion strains the crystal by up to 2.8%, which is averaged out in the structure that is given.", "The list's differences are far larger than the final runs', so its states probably have other fillings of the orbitals, and those differences aren't couplings of the spins."]}}